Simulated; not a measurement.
{"formula": "TaCoRh", "space_group": "P6_3/mmc", "property": "magnetic ground state among collinear orders", "method": {"name": "r²SCAN", "program": "dft", "known_error": "On metals of V to Ni other than oxides and halides in our tests, it told rightly whether a magnet has a net moment or is an antiferromagnet in 82 of 96, made strong magnets' net moments 14% too large on average, and gave moments to 13 of 22 that have no magnetic order. Its competing phases and elements may have used any of our builds. Put on one zero, their energies agreed within 0.13 meV per atom in nine of ten, but about one magnetic run in fifty ended in another state."}, "notes": ["The moments are spins alone, and a site's is that within a sphere whose radius is about 0.4 of its atom's shortest bond.", "The values with spin–orbit coupling rest on a further run, with no atom moved and the spins started along c. All the others leave it out.", "r²SCAN puts the magnetic metals Cr, Fe and Co too low in energy beside many of their compounds, so one that has been made can seem unstable, most of all where that element is among its competing phases.", "Plain r²SCAN's moments in the antiferromagnetic metals that we tested were about right where the measured ones are large, but 1 to 2 μB too high where those are about 2 μB or less. Plain r²SCAN also gives moments, small or large, to many metals that have no magnetic order."], "caution": "Some of these results are doubtful; see the notes after them.", "values": {"magnetic_order": "antiferromagnetic", "kind_of_order_is_decided_in_this_method": true, "net_moment_μB_per_formula_unit": 0.0, "site_moments_μB": {"Ta": [0.13, -0.13], "Co": [0.92, -0.92]}, "with_spin_orbit": {"sizes_of_spin_moments_μB": {"Co": 0.9}}, "without_it_on_the_same_k_points": {"sizes_of_spin_moments_μB": {"Co": 0.91}}, "list_of_orders": [{"order": "the ground state's order (spins opposed in all of the Co–Co pairs at 3.61 Å and none at 4.25 Å)", "energy_meV_per_magnetic_atom": -9.2}, {"order": "parallel spins", "energy_meV_per_magnetic_atom": 0}, {"order": "spins opposed in 2/3 of the Co–Co pairs at 3.61 Å and 2/3 at 4.25 Å", "energy_meV_per_magnetic_atom": 0.9}, {"order": "spins opposed in half of the Co–Co pairs at 3.61 Å and none at 4.25 Å", "energy_meV_per_magnetic_atom": 1.3}]}, "structure": {"cell": {"a": 4.243, "c": 5.296}, "sites": [["Ta", "2c", "1/3", "2/3", 0.25], ["Co", "2d", "1/3", "2/3", 0.75], ["Rh", "2a", 0, 0, 0]], "relaxed_in": "r²SCAN", "starting_structure": "a calculated one from the Alexandria database"}, "ground_state": {"method": "r²SCAN", "program": "dft", "energy_above_hull_meV_per_atom": 50}, "notes_on_the_results": {"notes": ["By their coarse meshes of k-points, the list's energies can be several meV off.", "Spins are opposed in all of the Co–Co pairs at 3.61 Å and in none at 4.24 Å. The spins form alternating (001) layers, 2.6 Å apart.", "This is the lowest state found from seven collinear starts. The list's distances and energies, per Co, are from rougher runs with fewer k-points, on the structure relaxed from parallel spins. With the two compared states relaxed and with the full k-points, this state lies 10.9 meV per Co below parallel spins. The list leaves out further states, from +29 up."]}}